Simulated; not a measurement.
{"formula": "AgCl", "space_group": "Fm-3m", "property": "the gap and the moments in a hybrid functional", "method": {"name": "a hybrid functional, starting from the crystal as relaxed in r²SCAN", "program": "dft", "settings": {"hybrid": "B3LYP"}, "run_in": "B3LYP", "as_run": ["The DFT code calculated the crystal as relaxed in r²SCAN, with no atom moved, in B3LYP, which has 20% exact exchange at every range, with parameters fitted to molecules."], "in_general": "Bands and any moments are made self-consistent in the hybrid from the ground state's magnetic order, with atoms held and without spin–orbit coupling. The less a crystal screens, the more exact exchange it needs. In our tests against 125 nonmagnetic solids' measured gaps, HSE06 was mostly nearer where PBE0 gave under 5 eV, which averaged 0.5 too wide. PBE0 was nearer above. Beyond 6.5 eV both fell short. The DFT code gives the levels and the moments, and our own scripts find the band edges among them."}, "notes": ["The DFT code calculated the crystal as relaxed in r²SCAN, with no atom moved, in B3LYP, which has 20% exact exchange at every range, with parameters fitted to molecules."], "values": {"band_gap_by_B3LYP_in_eV": 2.71}, "structure": {"cell": {"a": 5.545}, "sites": [["Ag", "4a", 0, 0, 0], ["Cl", "4b", 0.5, 0.5, 0.5]], "relaxed_in": "r²SCAN", "starting_structure": "a measured one from the Crystallography Open Database"}, "notes_on_the_results": {"notes": ["Band gap (B3LYP): 2.71 eV, indirect, from L to Γ. The least direct gap is 4.82 eV, at a point near k = (0.11, 0.11, 0). r²SCAN's own gap is 1.48 eV, and its least direct gap is 3.56 eV. Here k is in the reciprocal axes of the conventional cell."]}, "run_times": {"this_calculation": ["B3LYP single point with band energies (2 atoms, 7×7×7 k-mesh, bands at 2 k-points): 32 s on 16 vCPUs (Intel Xeon)."]}}